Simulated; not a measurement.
{"series": "Loss of a proton from Hf(IV) with n × oxalate, at a net charge of 0", "what_changes": "the number of ligands, n", "about": "These values are gathered from the members' own records, and the series may have further members that aren't given here. A pair of members is compared in the methods that have both. The methods disagree on it if two put it in opposite orders, each by more than any stated margin, and it's otherwise too close to tell if one is within that margin. Signs are counted likewise. A percentage is null where the mean size is within the margin. Agreement between methods doesn't show that they're right.", "quantities": [{"quantity": "pKa, with 12 outer waters", "methods_and_checks": ["Single points in def2-TZVPD and SMD water, with any CCSD(T) in a local approximation (DLPNO) and near its basis limit, on B3LYP-D4's structures and vibrations of the lowest forms that a learned potential proposed, at 25 °C. Any CCSD(T) has ωB97M-V's outer waters. All methods share their arrangements, which scatter by about 6 kJ/mol a solute, so small differences between members may be chance. Against 183 pKa values of complexes and oxoacids that were measured, or follow from measured constants, ωB97M-V's values with 12 outer waters were 1.6 powers of ten off on average (26% of their mean size), with a mean error of −0.3. The other methods' average misses were: PBE0-D3(BJ) 2.2, r²SCAN-D4 2.6, CCSD(T) 2.1 (on 81). Between like-charged cases that differ only in the ion or the ligand, the 1548 changes were off by 55% of their measured mean size, and 90% of the 1221 of a power of ten or more had the right sign. Within one oxidation state, the 563 changes were off by 80% of their measured mean size, and 85% of the 362 of a power of ten or more had the right sign. The check of ωB97M-V, whose marks were 2 powers of ten, 50% and 85%, was missed. "], "members": [{"member": "n = 1", "note": "[Hf(C₂O₄)(OH)₂(H₂O)₃] ⇌ [Hf(C₂O₄)(OH)₃(H₂O)]⁻ + H₂O + H⁺.", "ωB97M-V": 7.1, "PBE0-D3(BJ)": 5.2, "r²SCAN-D4": 6.4, "CCSD(T)": 7.0}, {"member": "n = 2", "note": "[Hf(C₂O₄)₂(H₂O)₄] ⇌ [Hf(C₂O₄)₂(OH)(H₂O)₂]⁻ + H₂O + H⁺.", "ωB97M-V": 5.4, "PBE0-D3(BJ)": 2.4, "r²SCAN-D4": 3.7}], "agreement": {"margin": 0.5, "all methods": {"on_each_member's_sign": {"agree": 2, "disagree": 0}, "on_each_pair's_order": {"agree": 1, "disagree": 0}}, "PBE0-D3(BJ) against ωB97M-V": {"on_each_member's_sign": {"agree": 2, "disagree": 0}, "on_each_pair's_order": {"agree": 1, "disagree": 0}, "mean_difference": -2.45, "mean_absolute_difference_as_percent_of_the_mean_size": 39.2, "mean_absolute_difference_in_changes_between_members_as_percent_of_their_mean_size": 64.7}, "r²SCAN-D4 against ωB97M-V": {"on_each_member's_sign": {"agree": 2, "disagree": 0}, "on_each_pair's_order": {"agree": 1, "disagree": 0}, "mean_difference": -1.2, "mean_absolute_difference_as_percent_of_the_mean_size": 19.2, "mean_absolute_difference_in_changes_between_members_as_percent_of_their_mean_size": 58.8}}}, {"quantity": "pKa, with no outer waters", "methods_and_checks": ["Single points in def2-TZVPD and SMD water, with any CCSD(T) in a local approximation (DLPNO) and near its basis limit, on B3LYP-D4's structures and vibrations of the lowest forms that a learned potential proposed, at 25 °C. Each species' form was chosen by ωB97M-V, allowing for outer waters, and so needn't be its lowest without them, or in another method. Against 184 pKa values of complexes and oxoacids that were measured, or follow from measured constants, ωB97M-V's values with no outer waters were 3.7 powers of ten off on average (61% of their mean size), with a mean error of −1.6. The other methods' average misses were: PBE0-D3(BJ) 3.7, r²SCAN-D4 3.6, LC-ωPBE-D3(BJ) 3.8, CCSD(T) 4.3 (on 98). Between like-charged cases that differ only in the ion or the ligand, the 1583 changes were off by 91% of their measured mean size, and 87% of the 1256 of a power of ten or more had the right sign. Within one oxidation state, the 564 changes were off by 118% of their measured mean size, and 85% of the 363 of a power of ten or more had the right sign. The check of ωB97M-V, whose marks were 2 powers of ten, 50% and 85%, was missed. "], "members": [{"member": "n = 1", "note": "[Hf(C₂O₄)(OH)₂(H₂O)₃] ⇌ [Hf(C₂O₄)(OH)₃(H₂O)]⁻ + H₂O + H⁺.", "ωB97M-V": 0.9, "PBE0-D3(BJ)": 2.4, "r²SCAN-D4": 2.6, "LC-ωPBE-D3(BJ)": 2.6, "CCSD(T)": 2.4}, {"member": "n = 2", "note": "[Hf(C₂O₄)₂(H₂O)₄] ⇌ [Hf(C₂O₄)₂(OH)(H₂O)₂]⁻ + H₂O + H⁺.", "ωB97M-V": -3.2, "PBE0-D3(BJ)": -1.8, "r²SCAN-D4": -1.7, "LC-ωPBE-D3(BJ)": -1.5}], "agreement": {"margin": 0.5, "all methods": {"on_each_member's_sign": {"agree": 2, "disagree": 0}, "on_each_pair's_order": {"agree": 1, "disagree": 0}}, "PBE0-D3(BJ) against ωB97M-V": {"on_each_member's_sign": {"agree": 2, "disagree": 0}, "on_each_pair's_order": {"agree": 1, "disagree": 0}, "mean_difference": 1.45, "mean_absolute_difference_as_percent_of_the_mean_size": 70.7, "mean_absolute_difference_in_changes_between_members_as_percent_of_their_mean_size": 2.4}, "r²SCAN-D4 against ωB97M-V": {"on_each_member's_sign": {"agree": 2, "disagree": 0}, "on_each_pair's_order": {"agree": 1, "disagree": 0}, "mean_difference": 1.6, "mean_absolute_difference_as_percent_of_the_mean_size": 78.0, "mean_absolute_difference_in_changes_between_members_as_percent_of_their_mean_size": 4.9}, "LC-ωPBE-D3(BJ) against ωB97M-V": {"on_each_member's_sign": {"agree": 2, "disagree": 0}, "on_each_pair's_order": {"agree": 1, "disagree": 0}, "mean_difference": 1.7, "mean_absolute_difference_as_percent_of_the_mean_size": 82.9, "mean_absolute_difference_in_changes_between_members_as_percent_of_their_mean_size": 0.0}}}]}